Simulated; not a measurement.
{"formula": "SrZrP2", "space_group": "R-3m", "property": "Bader charges", "method": {"name": "r²SCAN, with Bader's analysis of the density", "program": "our DFT code", "known_error": "In our tests on over 100 crystals, our DFT code's and VASP's mean charges of an element differed by 0.01 e in the median, and by about 0.3 e at most, in perchlorates, where our DFT code's match a calculation with all the electrons."}, "notes": ["A Bader charge is not an oxidation state: in a salt it's usually smaller, and in an alloy it also counts how the atoms share the space.", "Our own script averages the atoms' charges, and gives any maximum of the density on a bond between two like atoms of a non-metal or metalloid to those atoms.", "Electrons between the atoms, as in an electride, count as an atom's unless the density has a maximum there."], "values": {"mean_charges_e": {"Sr": 1.4, "Zr": 1.93, "P": -1.66}, "mean_basin_volumes_Å3": {"Sr": 18.4, "Zr": 14.0, "P": 30.0}}, "structure": {"cell": {"a": 3.936, "c": 20.681}, "sites": [["Sr", "3a", 0, 0, 0], ["Zr", "3b", 0, 0, 0.5], ["P", "6c", 0, 0, 0.2369]], "relaxed_in": "r²SCAN", "starting_structure": "a calculated one, made by putting other elements into a structure from the Materials Project or the Crystallography Open Database and relaxing it with the learned potential PET-OMat"}, "ground_state": {"method": "r²SCAN", "program": "our DFT code", "energy_above_hull_meV_per_atom": 0, "magnetic_order": "none"}, "run_times": {"this_property": ["Our DFT code, r²SCAN single point with Bader charges (4 atoms, 2,704 k-points): 27 s on 4 vCPUs (AMD EPYC)."]}}